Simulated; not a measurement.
{"formula": "Ti2Ni2PdPtAl2", "space_group": "P-4m2", "property": "relaxed structure and formation energy", "method": {"name": "r²SCAN", "program": "dft", "known_error": "On alloys and other crystals with few anions or none in our tests, it missed measured formation enthalpies by 0.05 eV per atom and volumes by 1.5% on average. Its competing phases and elements may have used any of our builds. Put on one zero, their energies agreed within 0.13 meV per atom in nine of ten, but about one magnetic run in fifty ended in another state."}, "notes": ["A learned potential took the relaxation's first steps, and DFT finished it. No distortion of lower symmetry was looked for, except any that an order of spins or orbitals brings, so the crystal may be unstable against one.", "The values with spin–orbit coupling rest on a further run, with no atom moved. All the others leave it out.", "The hull is built from a list of measured and predicted phases of these elements, in the same method. Most of those were relaxed by a learned potential and then loosely by DFT, which in a few left the potential's cell as it was.", "In our tests the cohesive energies of 22 transition metals missed by 0.4 eV per atom on average, and a compound carries its elements' errors in proportion.", "The states at the Fermi level are averaged over about 0.1 eV.", "A label such as Ni1 counts that element's sites, in the structure's order.", "Our list of phases has no other structure of this formula, so none was compared."], "values": {"formation_energy_eV_per_atom": -0.751, "energy_above_hull_meV_per_atom": 50, "cohesive_energy_eV_per_atom": 5.21, "band_gap_eV": 0.0, "states_at_fermi_level_per_eV_per_atom": 0.81, "unenhanced_sommerfeld_coefficient_mJ_per_K2_per_mol_of_atoms": 1.91, "density_g_per_cm3": 8.51, "volume_Å3_per_atom": 13.86, "magnetic_order": "none", "formation_energy_with_spin_orbit_eV_per_atom": -0.748, "band_gap_with_spin_orbit_eV": 0.0, "states_at_fermi_level_with_spin_orbit_per_eV_per_atom": 0.81, "dimensions_of_bonding": 3, "is_polar": false, "nearest_neighbours_Å": {"Ni–Al": 2.61, "Pd–Al": 2.61, "Ti–Ni": 2.62, "Ti–Pt": 2.62}, "neighbours": {"Ti": "4 Ni at 2.62 Å, 2 Pt at 2.62 Å, 2 Pd at 2.62 Å and 6 Al (1 at 3.01, 1 at 3.02 and 4 at 3.03 Å)", "Ni1": "4 Al at 2.61 Å, 4 Ti at 2.62 Å, 2 Pt at 3.02 Å and 4 Pd at 3.03 Å", "Ni2": "4 Ti at 2.62 Å, 4 Al at 2.63 Å, 2 Pd at 3.02 Å and 4 Pt at 3.03 Å", "Pd": "4 Al at 2.61 Å, 4 Ti at 2.62 Å and 6 Ni (2 at 3.02 and 4 at 3.03 Å)", "Pt": "4 Ti at 2.62 Å, 4 Al at 2.63 Å and 6 Ni (2 at 3.02 and 4 at 3.03 Å)", "Al": "4 Ni (2 at 2.61 and 2 at 2.63 Å), 2 Pd at 2.61 Å, 2 Pt at 2.63 Å and 6 Ti (1 at 3.01, 1 at 3.02 and 4 at 3.03 Å)"}, "lowest_mixture_of_other_formulas": [{"formula": "Ni2TiAl", "space_group": "Fm-3m", "share_of_atoms": 0.5, "formation_energy_eV_per_atom": -0.636, "structure_is_from": "the Materials Project"}, {"formula": "PdAl", "space_group": "P2_13", "share_of_atoms": 0.25, "formation_energy_eV_per_atom": -0.926, "structure_is_from": "the Materials Project"}, {"formula": "TiPt", "space_group": "P2_1/m", "share_of_atoms": 0.25, "formation_energy_eV_per_atom": -1.005, "structure_is_by_analogy": true}], "energy_above_that_mixture_meV_per_atom": 50}, "structure": {"cell": {"a": 4.288, "c": 6.031}, "sites": [["Ti", "2g", 0, 0.5, 0.2509], ["Ni", "1a", 0, 0, 0], ["Ni", "1c", 0.5, 0.5, 0.5], ["Pd", "1b", 0.5, 0.5, 0], ["Pt", "1d", 0, 0, 0.5], ["Al", "2g", 0, 0.5, 0.7521]], "relaxed_in": "r²SCAN", "before_relaxation": {"source": "a calculated one from the Open Quantum Materials Database", "space_group": "P-4m2", "cell": {"a": 4.304, "c": 6.095}, "sites": [["Ti", "2g", 0, 0.5, 0.2512], ["Ni", "1a", 0, 0, 0], ["Ni", "1c", 0.5, 0.5, 0.5], ["Pd", "1b", 0.5, 0.5, 0], ["Pt", "1d", 0, 0, 0.5], ["Al", "2g", 0, 0.5, 0.7518]]}}, "notes_on_the_results": {"notes": ["The formation energy is relative to ω-Ti (lower in r²SCAN than its usual form), ferromagnetic fcc Ni, fcc Pd (ferromagnetic in r²SCAN, unlike the real metal; the moments lower that metal by about 10 meV per Pd atom), fcc Pt and fcc Al.", "No lower state came from starting with parallel or opposed spins."]}, "run_times": {"relaxation_and_ground_state": ["The learned potential PET-OMat, first guess at the structure, which DFT may not use (8 atoms): 7 s on 4 vCPUs (Intel Xeon).", "r²SCAN single point, 19 runs: from 10 s (8 atoms, 256 k-points, light settings) to 56 s (16 atoms, 128 k-points, spin-polarised, light settings) on 4 vCPUs, summing to 7.8 min.", "r²SCAN single point (16 atoms, 128 k-points, spin-polarised, light settings): 33 s on 16 vCPUs (AMD EPYC).", "r²SCAN relaxation (8 atoms, 360 k-points, 6 steps): 22 s on 4 vCPUs (AMD EPYC).", "r²SCAN relaxation (8 atoms, 768 k-points, 5 steps): 12 s on 16 vCPUs (AMD EPYC).", "r²SCAN single point with band energies (8 atoms, 392 k-points, bands at 193 k-points): 22 s on 4 vCPUs (AMD EPYC).", "r²SCAN single point with density of states (8 atoms, 245 k-points, 1,960-point k-mesh for the density of states): 18 s on 4 vCPUs (AMD EPYC).", "r²SCAN+SOC single point with density of states (8 atoms, 245 k-points, 1,960-point k-mesh for the density of states): 23 s on 16 vCPUs (AMD EPYC).", "Together these used 54 vCPU-minutes."]}}